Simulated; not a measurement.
{"formula": "Ce4Y2O11", "space_group": "P-4m2", "property": "band gap", "method": {"name": "HSE06, without phonons or spin–orbit coupling, but for the values that name the coupling", "program": "dft", "known_error": "In our three tests on gaps that end in an empty f level, HSE06 without spin–orbit coupling lay 0 to 1.1 eV above the measured optical gap."}, "values": {"band_gap_eV": 3.5, "gap_type": "direct", "valence_top_at": "X", "conduction_bottom_at": "X", "least_direct_gap_eV": 3.5, "band_gap_with_spin_orbit_eV": 3.42}, "structure": {"cell": {"a": 3.836, "c": 16.219}, "sites": [["Ce", "2g", 0, 0.5, 0.0839], ["Ce", "2g", 0, 0.5, 0.7479], ["Y", "2g", 0, 0.5, 0.408], ["O", "1a", 0, 0, 0], ["O", "1b", 0.5, 0.5, 0], ["O", "1c", 0.5, 0.5, 0.5], ["O", "2e", 0, 0, 0.1723], ["O", "2e", 0, 0, 0.3481], ["O", "2f", 0.5, 0.5, 0.1639], ["O", "2f", 0.5, 0.5, 0.3269]], "relaxed_in": "r²SCAN", "starting_structure": "a calculated one from the Materials Project"}, "ground_state": {"method": "r²SCAN", "program": "dft", "energy_above_hull_meV_per_atom": 63, "band_gap_eV": 2.16, "magnetic_order": "none"}, "notes_on_the_results": {"notes": ["The gap with spin–orbit coupling is HSE06's, less the 0.08 eV that the coupling takes from the gap in r²SCAN on this structure."]}, "run_times": {"this_property": ["HSE06 single point with band energies (17 atoms, 36 k-points, bands at 4 k-points): 2.0 min on 16 vCPUs (Intel Xeon).", "r²SCAN+SOC single point with band energies (17 atoms, 36 k-points, with a search for the band edges over many further k-points): 49 s on 16 vCPUs (Intel Xeon).", "Together these used 45 vCPU-minutes.", "Of these, the runs added for a study of the band edges with spin–orbit coupling (methods run: r²SCAN+SOC) used 13 vCPU-minutes.", "A calculation may also rest on runs that weren't added for it."]}}